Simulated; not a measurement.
{"formula": "BaClF", "space_group": "P4/nmm", "property": "the elastic constants, and the bulk, shear and Young's moduli", "method": {"name": "small strains, starting from the crystal as relaxed in r²SCAN+rVV10", "program": "our DFT code", "run_in": "r²SCAN+rVV10", "as_run": ["Our DFT code strained the relaxed crystal, in r²SCAN+rVV10."], "in_general": "The cell is strained slightly along each independent direction, its atoms are relaxed, and the elastic constants are read from the stresses, in the ground state's own method and magnetic order. The moduli are Hill's means for a dense polycrystal at 0 K. They say how a perfect crystal gives at first, and nothing of when it yields or breaks. Our DFT code, VASP or ABINIT gives the forces and stresses, and our own scripts fit the constants to them. Outside our DFT code they also relax the atoms, and they correct VASP's stress for its cutoff."}, "notes": ["Our DFT code strained the relaxed crystal, in r²SCAN+rVV10."], "values": {"bulk_modulus_in_GPa": 50, "shear_modulus_in_GPa": 22, "Young's_modulus_in_GPa": 58}, "structure": {"origin_choice": 2, "cell": {"a": 4.375, "c": 7.189}, "sites": [["Ba", "2c", 0.25, 0.25, 0.2048], ["Cl", "2c", 0.25, 0.25, 0.6496], ["F", "2a", 0.75, 0.25, 0]], "relaxed_in": "r²SCAN+rVV10", "starting_structure": "a measured one from the Crystallography Open Database"}, "notes_on_the_results": {"notes": ["Elastic constants in GPa (atoms relaxed under strains of about 1%, x along a and y in the plane of a and b): C₁₁ = 81.3, C₁₂ = 28.7, C₁₃ = 40.1, C₃₃ = 70.1, C₄₄ = 22.1, C₆₆ = 27.0.", "A polycrystal, by Hill's mean: bulk modulus 50.0 GPa, shear modulus 22.0 GPa, Young's modulus 57.6 GPa, Poisson's ratio 0.31."]}, "run_times": {"this_calculation": ["Our DFT code, r²SCAN+rVV10 relaxation in a fixed cell for the elastic constants, 2 runs (6 atoms, 128 k-points, 5 steps): 9 to 18 s each on 16 vCPUs (AMD EPYC).", "Our DFT code, r²SCAN+rVV10 relaxation in a fixed cell for the elastic constants, 2 runs (6 atoms, 128 k-points, 4 steps): 20 s each on 4 vCPUs (AMD EPYC).", "Together these used 9.9 vCPU-minutes."]}}